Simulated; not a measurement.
{"series": "The resistance of the Σ33 (225)[1-10] symmetric tilt boundary in cubic conductors", "what_changes": "the conductor, and with it any crystal structure and the boundary's lowest form, such as which element lies on its plane", "about": "These values are gathered from the members' own records, and the series may have further members that aren't given here. A pair of members is compared in the methods that have both. The methods disagree on it if two put it in opposite orders, each by more than any stated margin, and it's otherwise too close to tell if one is within that margin. Signs are counted likewise. A percentage is null where the mean size is within the margin. Agreement between methods doesn't show that they're right.", "quantities": [{"quantity": "the specific resistance at 300 K, in fΩ m²", "methods_and_checks": [{"for": ["Cu (fcc)", "Ag (fcc)", "Al (fcc)", "Mo (bcc)", "Rh (fcc)"], "about": "Landauer transmission from plane-wave DFT, in r²SCAN, PBEsol and LAK (the meta-GGA of Lebeda, Aschebrock and Kümmel), across one flat, ordered boundary that r²SCAN relaxed from potentials' proposals. The resistance leaves out the perfect crystals' ballistic one. This method missed its lab check. As a share of what measured polycrystals show for each boundary crossed, which is itself uncertain by up to twofold, the median resistance of clean coincidence boundaries was about 90% in Al, 20% in Cu and 20% in Ni. Against less certain measurements it was about 50% in Au and 80% in Mo. Aluminium's coherent twin resisted 9 times as much as in its one measurement, in each of two programs. Earlier studies by this method missed too, as real boundaries in bulk metals resisted more than the calculated ones."}, {"for": ["Au (fcc)", "Ir (fcc)", "Ta (bcc)"], "about": "Landauer transmission from plane-wave DFT, in r²SCAN, PBEsol, LAK (the meta-GGA of Lebeda, Aschebrock and Kümmel) and PBEsol+SOC (with spin–orbit coupling), across one flat, ordered boundary that r²SCAN relaxed from potentials' proposals. The resistance leaves out the perfect crystals' ballistic one. This method missed its lab check. As a share of what measured polycrystals show for each boundary crossed, which is itself uncertain by up to twofold, the median resistance of clean coincidence boundaries was about 90% in Al, 20% in Cu and 20% in Ni. Against less certain measurements it was about 50% in Au and 80% in Mo. Aluminium's coherent twin resisted 9 times as much as in its one measurement, in each of two programs. Earlier studies by this method missed too, as real boundaries in bulk metals resisted more than the calculated ones."}, {"for": ["CoAl (CsCl type)"], "about": "The resistance leaves out the perfect crystals' ballistic one. We found no usable measurement of the resistance of a boundary or fault in such a compound. On elemental metals' clean boundaries this method missed its lab check, as in earlier studies, since real polycrystals resisted up to several times as much."}, {"for": ["IrAl (CsCl type)"], "about": "Landauer transmission from plane-wave DFT, in r²SCAN, PBEsol, LAK (the meta-GGA of Lebeda, Aschebrock and Kümmel) and PBEsol+SOC (with spin–orbit coupling), across one flat, ordered boundary that r²SCAN relaxed from potentials' proposals. The resistance leaves out the perfect crystals' ballistic one. We found no usable measurement of the resistance of a boundary or fault in such a compound. On elemental metals' clean boundaries this method missed its lab check, as in earlier studies, since real polycrystals resisted up to several times as much."}, {"for": ["NiAl (CsCl type)", "RuAl (CsCl type)", "TiN (rock salt)"], "about": "Landauer transmission from plane-wave DFT, in r²SCAN, PBEsol and LAK (the meta-GGA of Lebeda, Aschebrock and Kümmel), across one flat, ordered boundary that r²SCAN relaxed from potentials' proposals. The resistance leaves out the perfect crystals' ballistic one. We found no usable measurement of the resistance of a boundary or fault in such a compound. On elemental metals' clean boundaries this method missed its lab check, as in earlier studies, since real polycrystals resisted up to several times as much."}, {"for": ["Pd (fcc)"], "about": "The resistance leaves out the perfect crystals' ballistic one. This method missed its lab check. As a share of what measured polycrystals show for each boundary crossed, which is itself uncertain by up to twofold, the median resistance of clean coincidence boundaries was about 90% in Al, 20% in Cu and 20% in Ni. Against less certain measurements it was about 50% in Au and 80% in Mo. Aluminium's coherent twin resisted 9 times as much as in its one measurement, in each of two programs. Earlier studies by this method missed too, as real boundaries in bulk metals resisted more than the calculated ones."}, {"for": ["Pt (fcc)"], "about": "The resistance leaves out the perfect crystals' ballistic one. This method missed its lab check. As a share of what measured polycrystals show for each boundary crossed, which is itself uncertain by up to twofold, the median resistance of clean coincidence boundaries was about 90% in Al, 20% in Cu and 20% in Ni. Against less certain measurements it was about 50% in Au and 80% in Mo. Aluminium's coherent twin resisted 9 times as much as in its one measurement, in each of two programs. Earlier studies by this method missed too, as real boundaries in bulk metals resisted more than the calculated ones."}], "members": [{"member": "Cu (fcc)", "note": "Its disturbed atoms lie in separate layers, or spread over more than 9 Å, so it may include a fault beside the named boundary, and its values are those of the whole. The bicrystal in which it was searched was distorted even in its grains' middles, so thicker grains may have another form.", "r²SCAN": 0.0874, "PBEsol": 0.0869, "LAK": 0.0902}, {"member": "Ag (fcc)", "note": "Its disturbed atoms lie in separate layers, or spread over more than 9 Å, so it may include a fault beside the named boundary, and its values are those of the whole. Few or none of the search's random starts led straight to this form, so a lower one may well exist. A lower candidate was set aside, since its grains had distorted to their middles or its relaxation hadn't ended. The bicrystal in which it was searched was distorted even in its grains' middles, so thicker grains may have another form. An atom moved by 0.2 Å in the last relaxation, so this form differs from the bicrystal's.", "r²SCAN": 0.0921, "PBEsol": 0.1, "LAK": 0.0899}, {"member": "Al (fcc)", "note": "Few or none of the search's random starts led straight to this form, so a lower one may well exist. The bicrystal in which it was searched was distorted even in its grains' middles, so thicker grains may have another form. An atom moved by 0.3 Å in the last relaxation, so this form differs from the bicrystal's.", "r²SCAN": 0.396, "PBEsol": 0.35, "LAK": 0.406}, {"member": "Au (fcc)", "note": "Its disturbed atoms lie in separate layers, or spread over more than 9 Å, so it may include a fault beside the named boundary, and its values are those of the whole. A lower candidate was set aside, since its grains had distorted to their middles or its relaxation hadn't ended. The bicrystal in which it was searched was distorted even in its grains' middles, so thicker grains may have another form. An atom moved by 0.2 Å in the last relaxation, so this form differs from the bicrystal's.", "r²SCAN": 0.137, "PBEsol": 0.15, "LAK": 0.124, "PBEsol+SOC": 0.169}, {"member": "CoAl (CsCl type)"}, {"member": "Ir (fcc)", "note": "In the transmission's longer slab r²SCAN leaves a force of 0.12 eV/Å on a relaxed atom.", "r²SCAN": 0.592, "PBEsol": 0.578, "LAK": 0.624, "PBEsol+SOC": 0.624}, {"member": "IrAl (CsCl type)", "note": "In PBEsol and LAK: a crystal's potential in the slab strays from its bulk's by over 0.15 eV somewhere, so the slab may be too short. In the transmission's longer slab r²SCAN leaves a force of 0.27 eV/Å on a relaxed atom.", "r²SCAN": 10.2, "PBEsol": 8.66, "LAK": 13.2, "PBEsol+SOC": 10.0}, {"member": "Mo (bcc)", "note": "In r²SCAN: the program didn't reach its target for the k-points. In the transmission's longer slab r²SCAN leaves a force of 0.11 eV/Å on a relaxed atom.", "r²SCAN": 0.744, "PBEsol": 0.716, "LAK": 0.776}, {"member": "NiAl (CsCl type)", "note": "Few or none of the search's random starts led straight to this form, so a lower one may well exist. The bicrystal in which it was searched was distorted even in its grains' middles, so thicker grains may have another form.", "r²SCAN": 0.456, "PBEsol": 0.431, "LAK": 0.498}, {"member": "Pd (fcc)"}, {"member": "Pt (fcc)"}, {"member": "Rh (fcc)", "note": "Few or none of the search's random starts led straight to this form, so a lower one may well exist.", "r²SCAN": 0.39, "PBEsol": 0.402, "LAK": 0.374}, {"member": "RuAl (CsCl type)", "note": "Few or none of the search's random starts led straight to this form, so a lower one may well exist. In the transmission's longer slab r²SCAN leaves a force of 0.11 eV/Å on a relaxed atom.", "r²SCAN": 1.96, "PBEsol": 1.85, "LAK": 2.1}, {"member": "Ta (bcc)", "note": "The bicrystal in which it was searched was distorted even in its grains' middles, so thicker grains may have another form.", "r²SCAN": 0.692, "PBEsol": 0.649, "LAK": 0.755, "PBEsol+SOC": 0.66}, {"member": "TiN (rock salt)", "r²SCAN": 1.87, "PBEsol": 1.82, "LAK": 1.88}]}]}